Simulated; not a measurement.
{"formula": "TiMnRh6", "space_group": "P4/mmm", "property": "altermagnetism and spin splitting", "method": {"name": "r²SCAN", "program": "dft", "known_error": "Its classing of a given order agreed with a second analysis for all 137 antiferromagnets in our tests, so it is as sure as the calculated order and structure."}, "notes": ["The remaining notes are on the crystal's structure and ground state.", "r²SCAN can give a metal moments that are too large, or that the real one lacks, and can choose the wrong order."], "structure": {"cell": {"a": 5.392, "c": 3.816}, "sites": [["Ti", "1a", 0, 0, 0], ["Mn", "1c", 0.5, 0.5, 0], ["Rh", "2f", 0, 0.5, 0], ["Rh", "4k", 0.2502, 0.2502, 0.5]], "relaxed_in": "r²SCAN", "starting_structure": "a calculated one from the Alexandria database"}, "values": {"is_altermagnet": false, "largest_spin_moment_within_a_sphere_μB": 3.77}, "ground_state": {"method": "r²SCAN", "program": "dft", "energy_above_hull_meV_per_atom": 4, "magnetic_order": "antiferromagnetic"}, "notes_on_the_results": {"notes": ["In the calculated order, spins are parallel out to 3.82 Å, and opposed in all of the Mn–Mn pairs at 5.39 Å and in all at 6.61 Å. The real crystal's pattern can be another.", "It isn't an altermagnet, since a translation takes one spin's atoms to the other's, which makes the two spins' bands the same at every k-point. None of the orders that were searched is one."]}}